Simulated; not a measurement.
{"film": "amorphous In–Zn oxide (In:Zn = 5:1)", "defect": "two H in an oxygen vacancy", "method": "Plane-wave PAW DFT in VASP 6.6.1, with the potentials In_d, Ga_d_GW, Zn, O and H, at 450 eV, in a periodic amorphous cell of about 72 metal atoms, made self-consistent at the one k-point (¼, ¼, ¼). Each run begins with a rough one in PBEsol, which in a charged cell gives a BRMIX warning, as it starts from neutral atoms. Every run is a single point at a structure that r²SCAN relaxed in our DFT code, in a cell that a learned potential had quenched. A defect's structure is a minimum from a search about one site. It needn't be the lowest there, nor its charge the stable one. The cell has one defect for about 100 O, and a uniform background cancels any charge. Its O are matched to the perfect film's by the least movement, which also names any vacant site, and a distance from the defect is from the nearest of that site and its H. r²SCAN and LAK are meta-GGAs, and HSE06 is a screened hybrid. A shift is a core electron's binding energy, as XPS sees it, less its element's mean in the perfect cell. An initial-state shift has no hole, and is that of the depth of r²SCAN's 1s level, for the metals too. A shift with the hole comes from the cost in total energy of taking an electron from one atom's O 1s, In 3d, Ga 2p or Zn 2p shell and out of the cell, while the valence electrons relax, without spin, and the atoms and the other core electrons are held. That cost less the 1s level's depth is set against its mean over eight O, or two atoms of that metal, drawn at random from the perfect cell, and the difference is added to the initial-state shift. A defect's cell is aligned with the perfect one on the levels of the half of the atoms that lie furthest from the defect. The atoms described are any hydroxyl's O, the nearest metal to any H on metal and, where electrons are trapped, the nearby metal or pair of metals whose spheres gain most s electrons in r²SCAN. Beside an H, those must also match the metals that hold the electrons in our DFT code. If that leaves no O or no metal, the most changed one is added, which is that within 4 Å whose 1s level the defect moves most, up or down. In, Ga and Zn count as bonded to O within 2.65, 2.35 and 2.5 Å, and to H within 2.45, 2.2 and 2.25, and H to O within 1.3.", "film's_making": "The film is modelled by 7 cubic, periodic and stoichiometric cells of 174 atoms, with no surface and no hydrogen of their own. A learned potential cooled each from a melt, at 30 K/ps from 1,900 to 700 K, at no pressure. Most compositions were cooled more slowly, but those like this one then tend to crystallise. 1 more of this film's cells was dropped for beginning to crystallise. r²SCAN relaxed the cells to zero pressure, though a cube keeps a shear stress of about 1 GPa, and aged them: it put a vacancy (neutral, and +2) or a proton at each O, or a hydride beside each metal atom, relaxed, undid that and relaxed again, and kept any form that was over 0.04 eV lower with no O–O or metal–metal bond. A wider search can still find lower ones. A sputtered or ALD film isn't made so, and its structure may differ.", "known_errors": "An initial-state shift can have the wrong sign beside a defect: in our first 450 or so defects, r²SCAN's hole added 0.4 to 1.0 eV at a hydroxyl, and took 0.3 to 1.0 eV from a metal with trapped electrons, 0.2 ± 0.1 from a hydride's metal and 0.1 ± 0.2 from an O beside a vacancy. Beside a charged defect that was alone, with no free carriers, the shifts would be roughly 0.2 eV higher for each positive charge and lower for each negative one, which can be 100% of them, and that isn't added. The few drawn atoms leave the zero of the shifts with a hole unsure by about 0.04 eV, or 8% of a shift of 0.5 eV. In five defects' cells, a cutoff of 600 eV or four k-points moved r²SCAN's shifts by at most 0.01 eV, or 2% of their mean size. Between gases, such shifts were within about 5% of those of PySCF with all electrons, though each metal had only two or three gases. No larger cell was tried, and no second code has repeated a film.", "lab_check": "Against hydroxyls' measured O 1s shifts in eight crystalline hydroxides and oxyhydroxides, r²SCAN's were 14% (0.16 eV) off on average, mostly too small, which passes our bar of 25%. LAK's and HSE06's were 12% off. In amorphous InGaZnO₄, ZnGa₂O₄ and ZnAl₂O₄, seven separations of O 1s from a metal's line, less the same in that metal's own oxide, were 92% (0.23 eV) off in r²SCAN, which misses that bar, though the sources themselves scatter by 0.1 to 0.3 eV. The shifts of metal–metal bonds in GaSe and InSe had the right sign and were 33% too small, but are too few for a test. No shift at a vacancy or a hydride was checked.", "series": "XPS shifts: pairs of H in oxygen vacancies in amorphous In–Zn oxide (In:Zn = 5:1)", "cell": {"name": "cell 4, site 76", "atoms_with_no_defect": "In60 Zn12 O102", "side_Å": 13.25, "film's_density_g/cm³": 6.63}, "charge": "0", "hydrogen_is": "two H on metals", "metals_about_the_vacant_site_in_the_perfect_film": "In3", "atoms_within_4_Å_of_the_defect_or_described_below,_by_their_numbers_in_this_cell,_xyz_in_Å": "the vacant site: -0.27 0.03 0.03; H 173: 0.00 0.00 0.00; H 174: -2.51 0.24 -0.10; In 8: 1.46 -0.97 -0.01; In 35: -2.10 -0.88 -1.44; In 46: -3.62 0.80 1.47; In 7: -0.31 1.53 1.80; O 163: -2.07 2.46 0.82; O 88: -1.86 1.05 -2.40; O 99: -4.43 -1.08 0.97; O 90: -1.67 -0.07 2.35; O 141: 1.22 2.26 0.69; O 142: -1.67 -2.44 -0.05; Zn 64: -1.11 -1.92 1.95; In 21: -1.82 2.79 -1.22; O 87: -4.29 -0.39 -2.34; O 170: 0.68 -2.54 1.31; O 92: -5.20 1.49 0.15; O 73: -0.19 -1.09 -2.78; O 81: 2.55 -0.10 -1.84; O 80: 1.43 0.54 2.81; In 27: -5.74 -0.50 -0.62; O 104: 3.28 -0.49 0.89; O 166: 1.76 -2.70 -1.23; In 49: -3.73 -2.97 0.40; O 172: 0.11 3.08 -1.91; In 34: -3.80 1.40 -3.28; In 28: 2.95 1.56 1.57; O 167: -2.64 -2.64 -2.64; In 32: 0.00 -3.85 -0.22; O 138: -3.69 3.25 -2.25; Zn 68: 1.13 3.77 -0.39", "atoms": [{"line": "O 1s of atom 99", "is": "the most changed O within 4 Å", "neighbours_(and_how_many_O_each_metal_has)": "In at 2.10 Å (6 O), In at 2.11 Å (5 O), In at 2.14 Å (6 O)", "from_the_defect_Å": 2.56, "in_the_perfect_film": "In at 2.16 Å (5 O), In at 2.21 Å (6 O), In at 2.27 Å (6 O), In at 2.29 Å (6 O)", "moved_from_there_Å": 1.15, "initial-state_shift_in_r²SCAN_eV": -0.81, "of_which_the_change_from_the_perfect_film_eV": -0.91, "shift_with_the_hole_eV": {"r²SCAN": -0.82, "LAK": -0.84, "HSE06": -0.86}}, {"line": "In 3d of atom 8", "is": "the nearest metal to an H on metal", "neighbours": "O at 2.09, 2.14, 2.19 and 2.30 Å; H at 1.75 Å; nearest metal Zn at 3.22 Å", "from_the_defect_Å": 1.75, "in_the_perfect_film": "O at 2.04, 2.11, 2.15, 2.16 and 2.29 Å; nearest metal Zn at 3.12 Å", "moved_from_there_Å": 0.07, "initial-state_shift_in_r²SCAN_eV": 0.3, "of_which_the_change_from_the_perfect_film_eV": 0.24, "shift_with_the_hole_eV": {"r²SCAN": 0.14, "LAK": 0.13, "HSE06": 0.14}}, {"line": "In 3d of atom 35", "is": "the nearest metal to an H on metal", "neighbours": "O at 2.13, 2.17, 2.20, 2.34 and 2.42 Å; H at 1.80 Å; nearest metal In at 3.23 Å", "from_the_defect_Å": 1.8, "in_the_perfect_film": "O at 2.08, 2.10, 2.11, 2.29, 2.32 and 2.33 Å; nearest metal In at 3.14 Å", "moved_from_there_Å": 0.44, "initial-state_shift_in_r²SCAN_eV": 0.32, "of_which_the_change_from_the_perfect_film_eV": 0.37, "shift_with_the_hole_eV": {"r²SCAN": 0.07, "LAK": 0.08, "HSE06": 0.07}}], "other_atoms_within_4_Å": {"columns": "the atom (and its neighbours), its distance from the defect in Å, its initial-state shift in r²SCAN, and the change in that from the perfect film, in eV", "rows": ["In 46 (5 O and 1 H, was 5 O) 2.00 0.10 -0.27", "In 7 (5 O and 1 H, was 6 O) 2.32 -0.05 0.50", "O 163 (In4) 2.44 0.37 -0.10", "O 88 (In4) 2.53 0.01 -0.47", "O 90 (In3Zn) 2.60 0.27 0.23", "O 141 (In2Zn) 2.66 -0.36 0.33", "O 142 (In3Zn) 2.80 -0.08 0.14", "Zn 64 (5 O) 2.87 -0.02 0.02", "In 21 (5 O) 2.87 0.24 -0.03", "O 87 (In4) 2.93 -0.11 -0.02", "O 170 (In2Zn2) 2.93 -0.09 0.09", "O 92 (In3) 2.98 -0.27 -0.17", "O 73 (In4) 2.99 0.29 0.00", "O 81 (In3Zn) 3.15 0.38 0.03", "O 80 (In3) 3.20 -0.68 -0.03", "In 27 (6 O) 3.35 -0.50 -0.17", "O 104 (In3Zn) 3.44 0.43 -0.16", "O 166 (In4) 3.45 0.15 0.02", "In 49 (6 O) 3.47 -0.15 -0.30", "O 172 (In2Zn) 3.63 0.01 -0.27", "In 34 (5 O) 3.63 -0.14 0.09", "In 28 (5 O) 3.69 -0.25 0.05", "O 167 (In4) 3.84 0.14 0.00", "In 32 (6 O) 3.85 -0.20 0.18", "O 138 (In3) 3.89 0.20 0.07", "Zn 68 (4 O) 3.96 -0.48 -0.03"]}, "initial-state_shifts_in_r²SCAN_of_the_cell's_101_O": {"mean_change_from_the_perfect_film_of_the_17_within_4_Å_eV": -0.07, "greatest_eV": {"here": 0.82, "at_the_same_sites_in_the_perfect_film": 0.88}, "number_over_+0.8_eV": {"here": 2, "at_the_same_sites_in_the_perfect_film": 1}}, "mean_seconds_for_one_hole_on_16_vCPUs,_with_the_last_two_starting_from_r²SCAN's_orbitals": {"the start in PBEsol": 203, "r²SCAN": 321, "LAK": 500, "HSE06": 2115}, "run_times": ["r²SCAN ground state, with core levels and field gradients, in VASP, 2 runs (174 to 175 atoms): 501 to 573 s each on 16 vCPUs (AMD EPYC, Intel Xeon).", "single points with a core hole in r²SCAN, then LAK, then HSE06, in VASP, 3 runs (175 atoms): 2,613 to 3,585 s each on 16 vCPUs (AMD EPYC, Intel Xeon).", "LAK ground state, with core levels and field gradients, in VASP (175 atoms): 864 s on 16 vCPUs (AMD EPYC).", "HSE06 ground state, with core levels and field gradients, in VASP (175 atoms): 2,967 s on 16 vCPUs (AMD EPYC)."]}